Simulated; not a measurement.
{"formula": "Ni2CoGe", "space_group": "P4/mmm", "property": "plasma frequency and Fermi velocity", "method": {"name": "r²SCAN", "program": "The DFT code and BoltzTraP2 26.3.1", "known_error": "In our tests on 28 metals, its plasma frequencies missed the measured ones by 13% in the median and were mostly too high, most of all in the magnets Fe and FeSn, at 1.7 and 2.6 times the measured."}, "notes": ["BoltzTraP2 interpolated the bands from 384 irreducible k-points. The sums over the Fermi surface are at 300 K, without spin–orbit coupling, averaged over magnetic domains. The plasma frequency is Drude's, unscreened. All electrons are taken to have one mean free path λ, which isn't calculated. Correlations that make electrons heavier are left out.", "These are the figures of the magnetic order that is given, and can change much with that order.", "The remaining notes are on the crystal's structure and ground state.", "r²SCAN puts the magnetic metals Cr, Fe and Co too low in energy beside many of their compounds, so one that has been made can seem unstable, most of all where that element is among its competing phases.", "r²SCAN can give a metal moments that are too large, or that the real one lacks, and can choose the wrong order."], "caution": "The crystal's structure or ground state is in some doubt; see the notes after the results.", "values": {"plasma_frequency_eV": 3.13, "rms_fermi_velocity_1e5_m_per_s": 3.25, "resistivity_times_mean_free_path_1e-16_ohm_m2": 17.3, "lowest_plasma_frequency_eV": 2.33, "highest_plasma_frequency_eV": 4.3, "resistivity_times_mean_free_path_along_best_axis_1e-16_ohm_m2": 9.38, "resistivity_times_mean_free_path_along_worst_axis_1e-16_ohm_m2": 29.8}, "structure": {"cell": {"a": 3.558, "c": 3.561}, "sites": [["Ni", "2e", 0, 0.5, 0.5], ["Co", "1a", 0, 0, 0], ["Ge", "1c", 0.5, 0.5, 0]], "relaxed_in": "r²SCAN", "starting_structure": "a calculated one from the Alexandria database"}, "ground_state": {"method": "r²SCAN", "program": "dft", "energy_above_hull_meV_per_atom": 69, "magnetic_order": "antiferromagnetic"}, "notes_on_the_results": {"notes": ["The plasma frequency is 2.33 eV in the ab plane and 4.30 along c, with a root mean square of 3.13. On their own k-mesh, these sums have 0.40 states per eV and atom at the Fermi level.", "The resistivity times λ is 29.8 × 10⁻¹⁶ Ω m² in the ab plane and 9.38 along c, with a harmonic mean of 17.3.", "The remaining notes are on the crystal's structure and ground state.", "In its magnetic order, a distortion strains the crystal by up to 2.7%, which is averaged out in the structure that is given."]}, "run_times": {"this_property": ["r²SCAN single point with band energies, 3 runs (8 atoms, 2,352 k-points, spin-polarised): from 29 s (bands at 150 k-points) to 47 s (bands at 320 k-points) on 16 vCPUs (AMD EPYC), summing to 1.8 min.", "BoltzTraP2, band interpolation and Boltzmann transport, 2 runs (8 atoms, 10 bands): 6 s (150 irreducible k-points) and 7 s (384 irreducible k-points) on 4 vCPUs (Intel Xeon).", "Together these used 30 vCPU-minutes."]}}